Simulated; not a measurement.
{"material": "amorphous SiO₂/largely crystalline HfO₂ with an oxide layer of 75% In and 25% Lu", "family": "dipole layers between amorphous silica and largely crystalline hafnia", "design": {"dopant": "In", "codopant": "Lu", "share": 25}, "added_cations_1e14_per_cm2": {"In": 5.44, "Lu": 1.81}, "method": "Learned potentials made this structure. NEP89 quenched the two films, and PET-MAD relaxed them, and then, with every mass set to 25 u, melted the middle of the stack at 5000 K, held it at 3200 K for 4.5 ps, cooled it to 1400 K in 9 ps and then to 100 K, and relaxed it. r²SCAN at 500 eV (PAW, Γ point, dipole correction) then relaxed it for up to 12 steps, towards 0.12 eV/Å. Atoms tagged 0 stayed where the potentials put them, and those tagged 2 moved as one body. The undoped stacks' and crystalline oxides' values were calculated beforehand in the DFT code, with the same PAW files. A threshold shift is the vacuum step of a blank, which is the same stack with a layer of HfO₂, less this stack's.", "check_against_measurements": "This method missed its check: for six elements, differences between mean shifts were 0.32 V off, where 0.25 was allowed and predicting no change gives 0.44. That supports a large change's direction, and not its size. The other quantities are unchecked. No measured shift was compared for In. No measured shift was compared for Lu.", "limits": "There is no silicon channel, gate metal or fixed charge, and the layer was put at the interface by hand. The potentials have no explicit long-range electrostatics. PET-MAD's energies favour large dipoles more than r²SCAN's do, so it probably exaggerates differences between layers. The slab's free faces can set its gap. The melt's height is fixed by an assumed volume for each oxide, which the added thickness mostly repeats.", "note": "This is one small glass. Its step scatters from glass to glass by 0.6 to 1.2 V, depending on the layer, so only the mean of many is a prediction. A state's shares are as the DFT code divides it among the atoms, and another division would give other shares.", "zero_of_the_shifts": "The blank only adds HfO₂ to HfO₂, which should shift nothing, yet its vacuum step lies 0.26 ± 0.05 V from that of the stack with no layer, for an unknown cause. So the zero of these shifts is unsure by about that much, and those from the blank were mostly more negative than the measured ones. This layer's mean shift is negative from the blank and positive from the stack with no layer, so the calculation doesn't show which way it moves a threshold.", "threshold_shift_of_all_cells_V": {"mean": -0.205, "standard_error": 0.072, "cells": 127, "mean_from_the_stack_with_no_layer": 0.057}, "r2SCAN": {"vacuum_step_hafnia_less_silica_eV": -1.481, "slab_gap_eV": 3.234, "highest_filled_state_shares": {"Si": 0.03, "O": 0.9, "Hf": 0.0, "In": 0.0, "Lu": 0.06}, "lowest_empty_state_shares": {"Si": 0.04, "O": 0.56, "Hf": 0.03, "In": 0.35, "Lu": 0.01}, "threshold_shift_V": 0.859, "largest_force_left_eV_per_angstrom": 0.103, "dopants": {"In": {"effective_coordination_number": 4.77, "oxygen_bond_angstrom": 2.12, "share_of_its_oxygens_on_Si": 0.54, "share_of_its_oxygens_on_Hf": 0.5}, "Lu": {"effective_coordination_number": 5.68, "oxygen_bond_angstrom": 2.224, "share_of_its_oxygens_on_Si": 0.64, "share_of_its_oxygens_on_Hf": 0.36}}, "Si_O_Si_bridges": 40, "oxygens_on_one_Si": 16, "O_O_bonds": 0}, "structure_from_the_learned_potentials": {"cell_angstrom": [10.5, 10.5, 29.0], "elements": "Si O O Si Si O O O O Si O O O Si O Si O Si O O O O Si O Si Si Si Si O O Si O O O Si Si Si Si O O O O Si O O O Si O O O O O O O O Si O O O O O O O O O Si O Si O Si O Si O O O Hf O O Hf O Hf Hf Hf O O Hf Hf O Hf O O O Hf O Hf O O O O O Hf Hf O O Hf O Hf O O O O O O Hf Hf O O Hf O O O O O Hf O Hf O O O Hf O Hf O O O Hf Hf O O Hf O O O O O In O O O Lu In In O O O In Lu O O O O In In O", "tags": "01111010111010101101110001110011001101001000010100111111110111100010000121221121212121122221121111212221221111211112212212112222221221121211212111111111111111111111", "positions_angstrom": [[6.169, 8.598, 8.458], [10.297, 0.102, 11.82], [9.64, 3.086, 9.78], [9.228, 9.968, 10.787], [7.308, 1.21, 15.605], [3.147, 6.063, 6.699], [2.215, 5.788, 15.937], [7.966, 6.501, 5.955], [5.616, 8.326, 9.963], [5.377, 8.084, 13.976], [7.82, 5.684, 14.171], [3.481, 0.656, 8.118], [7.618, 0.58, 14.14], [1.668, 5.991, 7.389], [5.233, 4.832, 12.696], [1.436, 3.488, 6.09], [10.448, 5.931, 13.841], [0.991, 1.118, 12.231], [7.749, 8.847, 8.649], [9.206, 3.533, 14.449], [4.85, 1.192, 10.172], [1.258, 7.114, 11.637], [9.06, 3.06, 6.435], [9.16, 4.525, 7.08], [2.323, 1.757, 8.306], [10.254, 3.796, 11.096], [3.738, 4.596, 12.253], [1.809, 6.09, 10.467], [2.502, 4.258, 5.076], [5.231, 5.897, 5.299], [8.722, 7.768, 9.379], [6.145, 0.362, 16.476], [0.892, 1.212, 8.828], [1.892, 6.64, 8.868], [6.756, 8.226, 11.136], [9.151, 4.901, 13.644], [6.396, 6.218, 6.442], [0.407, 7.315, 13.029], [6.425, 4.864, 7.38], [9.197, 1.808, 7.469], [7.811, 7.104, 10.569], [5.918, 7.503, 7.298], [6.14, 3.351, 6.803], [2.119, 2.193, 6.754], [5.834, 2.175, 7.872], [2.842, 2.714, 9.503], [3.899, 4.96, 5.726], [9.583, 8.166, 12.722], [10.445, 3.09, 5.495], [4.702, 3.563, 6.054], [0.839, 6.017, 18.206], [2.405, 0.848, 11.448], [0.764, 4.87, 10.475], [9.166, 4.535, 12.035], [3.241, 5.523, 10.983], [3.502, 1.91, 10.782], [3.72, 2.994, 11.911], [8.951, 0.63, 9.714], [7.493, 2.953, 5.92], [4.002, 3.838, 15.426], [7.743, 9.557, 11.436], [9.882, 8.684, 10.024], [6.405, 2.606, 15.487], [9.209, 6.753, 8.286], [0.376, 6.528, 6.468], [5.028, 0.92, 8.537], [5.95, 7.946, 12.471], [9.854, 1.72, 8.951], [5.696, 10.062, 8.037], [9.309, 6.097, 6.838], [1.32, 4.409, 7.449], [2.503, 4.41, 15.029], [7.57, 10.194, 22.106], [0.611, 0.508, 18.157], [2.316, 2.458, 23.871], [5.82, 3.829, 22.396], [7.574, 8.615, 18.166], [5.869, 1.009, 20.046], [4.072, 6.413, 23.499], [2.291, 8.74, 19.886], [2.32, 3.828, 22.398], [5.954, 10.097, 18.487], [9.319, 9.08, 22.399], [4.037, 3.317, 18.162], [5.823, 5.268, 23.922], [7.63, 2.229, 19.819], [0.608, 7.394, 19.76], [7.568, 7.668, 21.914], [0.572, 6.415, 23.499], [0.567, 7.667, 21.914], [9.32, 7.709, 23.872], [5.824, 8.82, 20.259], [2.465, 10.091, 18.11], [5.822, 0.018, 23.922], [0.483, 7.22, 16.324], [6.091, 5.816, 16.643], [9.181, 6.263, 19.687], [9.361, 3.537, 20.275], [2.317, 7.708, 23.874], [2.79, 0.602, 16.223], [2.319, 9.079, 22.4], [7.572, 6.414, 23.498], [4.065, 7.667, 21.915], [6.724, 8.391, 14.88], [0.57, 1.165, 23.496], [0.57, 10.192, 22.108], [0.648, 2.025, 19.797], [5.962, 6.334, 19.72], [2.381, 0.966, 19.882], [3.901, 5.968, 18.237], [0.566, 2.416, 21.912], [7.702, 3.69, 18.306], [2.18, 8.508, 16.625], [9.487, 4.688, 18.442], [7.56, 7.514, 19.854], [9.32, 0.018, 23.922], [4.063, 2.416, 21.913], [2.351, 4.729, 18.69], [0.572, 4.944, 22.109], [2.321, 0.017, 23.923], [2.369, 3.502, 20.278], [5.817, 2.459, 23.868], [2.346, 6.207, 20.16], [4.103, 7.4, 19.769], [2.323, 5.266, 23.924], [4.07, 1.165, 23.497], [9.317, 2.459, 23.868], [4.07, 4.943, 22.109], [5.818, 7.709, 23.87], [9.32, 3.83, 22.396], [5.806, 3.516, 20.238], [7.571, 1.166, 23.495], [4.069, 10.192, 22.109], [8.856, 1.222, 16.285], [0.627, 3.446, 18.316], [5.819, 9.08, 22.398], [4.14, 2.07, 19.839], [7.565, 2.419, 21.912], [9.432, 1.003, 20.05], [9.339, 10.06, 18.552], [9.321, 5.268, 23.922], [9.346, 8.829, 20.253], [7.571, 4.945, 22.106], [4.378, 8.595, 18.095], [9.346, 5.833, 16.765], [7.75, 6.94, 16.018], [1.272, 8.009, 14.245], [4.263, 9.211, 14.228], [1.117, 0.82, 13.851], [3.938, 7.11, 16.436], [8.457, 9.265, 13.983], [5.785, 4.689, 18.393], [1.47, 3.308, 15.528], [2.602, 4.78, 13.443], [9.385, 8.288, 15.649], [4.438, 1.924, 16.313], [5.937, 4.648, 14.606], [4.798, 6.693, 14.551], [4.208, 0.684, 18.249], [0.525, 2.651, 11.985], [0.073, 8.389, 18.055], [10.404, 2.105, 15.203], [2.359, 9.749, 14.706], [7.666, 0.686, 18.468]]}, "structure_after_r2SCAN": {"cell_angstrom": [10.5, 10.5, 29.0], "elements": "Si O O Si Si O O O O Si O O O Si O Si O Si O O O O Si O Si Si Si Si O O Si O O O Si Si Si Si O O O O Si O O O Si O O O O O O O O Si O O O O O O O O O Si O Si O Si O Si O O O Hf O O Hf O Hf Hf Hf O O Hf Hf O Hf O O O Hf O Hf O O O O O Hf Hf O O Hf O Hf O O O O O O Hf Hf O O Hf O O O O O Hf O Hf O O O Hf O Hf O O O Hf Hf O O Hf O O O O O In O O O Lu In In O O O In Lu O O O O In In O", "tags": "01111010111010101101110001110011001101001000010100111111110111100010000121221121212121122221121111212221221111211112212212112222221221121211212111111111111111111111", "positions_angstrom": [[6.169, 8.598, 8.458], [10.446, 0.148, 11.769], [9.778, 3.108, 9.783], [9.345, 9.993, 10.772], [7.836, 1.372, 15.534], [3.147, 6.063, 6.699], [2.743, 5.972, 15.895], [7.966, 6.501, 5.955], [5.677, 8.344, 9.977], [5.819, 8.158, 13.994], [8.246, 5.875, 14.076], [3.481, 0.656, 8.118], [8.128, 0.795, 14.042], [1.668, 5.991, 7.389], [5.599, 4.862, 12.532], [1.436, 3.488, 6.09], [10.874, 6.021, 13.748], [1.148, 1.134, 12.219], [7.749, 8.847, 8.649], [9.6, 3.724, 14.475], [4.916, 1.217, 10.155], [1.584, 7.187, 11.57], [9.06, 3.06, 6.435], [9.16, 4.525, 7.08], [2.323, 1.757, 8.306], [10.452, 3.806, 11.077], [4.076, 4.7, 12.137], [2.035, 6.096, 10.44], [2.502, 4.258, 5.076], [5.231, 5.897, 5.299], [8.768, 7.801, 9.362], [6.756, 0.468, 16.408], [0.892, 1.212, 8.828], [1.892, 6.64, 8.868], [6.858, 8.294, 11.119], [9.551, 5.043, 13.587], [6.396, 6.218, 6.442], [0.801, 7.425, 12.984], [6.425, 4.864, 7.38], [9.197, 1.808, 7.469], [7.9, 7.15, 10.588], [5.918, 7.503, 7.298], [6.14, 3.351, 6.803], [2.119, 2.193, 6.754], [5.834, 2.175, 7.872], [2.88, 2.728, 9.479], [3.899, 4.96, 5.726], [9.966, 8.259, 12.689], [10.445, 3.09, 5.495], [4.702, 3.563, 6.054], [1.447, 6.249, 18.166], [2.561, 0.893, 11.445], [1.043, 4.834, 10.533], [9.414, 4.609, 12.01], [3.526, 5.573, 10.849], [3.603, 1.984, 10.758], [3.887, 3.091, 11.85], [8.958, 0.659, 9.739], [7.493, 2.953, 5.92], [4.482, 3.996, 15.309], [7.895, 9.572, 11.463], [9.952, 8.73, 9.946], [6.895, 2.754, 15.456], [9.209, 6.753, 8.286], [0.376, 6.528, 6.468], [5.028, 0.92, 8.537], [5.979, 8.117, 12.418], [9.854, 1.72, 8.951], [5.696, 10.062, 8.037], [9.309, 6.097, 6.838], [1.32, 4.409, 7.449], [2.993, 4.615, 14.953], [8.249, 10.426, 22.038], [1.237, 0.728, 18.103], [2.995, 2.69, 23.803], [6.5, 4.062, 22.328], [8.194, 8.858, 18.123], [6.492, 1.251, 19.971], [4.751, 6.645, 23.431], [2.914, 8.977, 19.805], [2.999, 4.06, 22.33], [6.585, 10.335, 18.409], [9.998, 9.312, 22.33], [4.666, 3.59, 18.092], [6.502, 5.5, 23.854], [8.279, 2.455, 19.756], [1.232, 7.638, 19.7], [8.248, 7.9, 21.846], [1.251, 6.647, 23.431], [1.246, 7.899, 21.846], [9.999, 7.942, 23.804], [6.472, 9.053, 20.194], [3.109, 10.343, 18.061], [6.501, 0.25, 23.853], [0.994, 7.432, 16.291], [6.675, 5.968, 16.561], [9.811, 6.487, 19.642], [10.045, 3.764, 20.208], [2.996, 7.94, 23.806], [3.347, 0.791, 16.133], [2.998, 9.311, 22.332], [8.251, 6.647, 23.43], [4.744, 7.899, 21.847], [7.244, 8.508, 14.704], [1.249, 1.398, 23.428], [1.249, 10.425, 22.04], [1.294, 2.254, 19.727], [6.607, 6.573, 19.626], [3.043, 1.199, 19.799], [4.512, 6.251, 18.163], [1.245, 2.648, 21.844], [8.366, 3.906, 18.252], [2.668, 8.73, 16.595], [10.142, 4.916, 18.394], [8.202, 7.748, 19.791], [9.999, 0.25, 23.854], [4.742, 2.648, 21.845], [2.995, 4.992, 18.637], [1.251, 5.176, 22.041], [3.0, 0.249, 23.854], [3.041, 3.737, 20.215], [6.496, 2.692, 23.799], [2.99, 6.446, 20.112], [4.742, 7.646, 19.691], [3.002, 5.499, 23.855], [4.75, 1.398, 23.429], [9.996, 2.692, 23.8], [4.749, 5.175, 22.04], [6.497, 7.941, 23.802], [9.999, 4.062, 22.328], [6.469, 3.762, 20.169], [8.25, 1.398, 23.427], [4.748, 10.424, 22.04], [9.382, 1.36, 16.2], [1.291, 3.679, 18.254], [6.498, 9.312, 22.33], [4.786, 2.335, 19.766], [8.245, 2.651, 21.843], [10.077, 1.241, 19.989], [9.957, 10.294, 18.492], [10.0, 5.5, 23.854], [9.999, 9.067, 20.203], [8.25, 5.177, 22.038], [4.957, 8.879, 18.033], [9.914, 6.038, 16.721], [8.287, 7.081, 15.904], [1.709, 8.132, 14.175], [4.673, 9.136, 14.574], [1.342, 0.83, 13.831], [4.446, 7.384, 16.342], [8.98, 9.483, 13.949], [6.435, 4.914, 18.31], [1.957, 3.493, 15.394], [3.034, 5.018, 13.376], [9.888, 8.478, 15.6], [4.959, 2.141, 16.253], [6.394, 4.774, 14.45], [5.341, 6.717, 14.531], [4.842, 0.978, 18.136], [0.672, 2.662, 12.014], [0.606, 8.591, 18.003], [10.87, 2.322, 15.15], [2.766, 9.901, 14.696], [8.293, 0.933, 18.414]]}, "run_times": ["melt and quench of 2 cells with the learned potential PET-MAD, 64 runs (164 atoms): 2,206 to 5,253 s each on 4 vCPUs (AMD EPYC, Intel Xeon).", "r²SCAN relaxation, 128 runs (164 atoms): 121 to 874 s each on 16 vCPUs (AMD EPYC, Intel Xeon).", "HSE06 single point, 4 runs (164 atoms): 380 to 559 s each on 16 vCPUs (AMD EPYC)."]}